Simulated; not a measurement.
{"formula": "RhPt6Sb", "space_group": "P4/mmm", "property": "altermagnetism and spin splitting", "method": {"name": "r²SCAN", "program": "dft", "known_error": "Its classing of a given order agreed with a second analysis for all 137 antiferromagnets in our tests, so it is as sure as the calculated order and structure."}, "notes": ["The values leave out spin–orbit coupling.", "The remaining notes are on the crystal's structure and ground state.", "The magnetic orders were compared without spin–orbit coupling, which is strong on Rh, and can change which is lowest.", "r²SCAN can give a metal moments that are too large, or that the real one lacks, and can choose the wrong order."], "caution": "The crystal's structure or ground state is in some doubt; see the notes after the results.", "structure": {"cell": {"a": 3.989, "c": 7.951}, "sites": [["Rh", "1a", 0, 0, 0], ["Pt", "1c", 0.5, 0.5, 0], ["Pt", "1d", 0.5, 0.5, 0.5], ["Pt", "4i", 0, 0.5, 0.2425], ["Sb", "1b", 0, 0, 0.5]], "relaxed_in": "r²SCAN", "starting_structure": "a calculated one from the Alexandria database"}, "values": {"is_altermagnet": false, "largest_spin_moment_within_a_sphere_μB": 1.19}, "ground_state": {"method": "r²SCAN", "program": "dft", "energy_above_hull_meV_per_atom": 93, "magnetic_order": "antiferromagnetic", "kind_of_order_is_decided_in_this_method": false}, "notes_on_the_results": {"notes": ["In the calculated order, spins are parallel out to 5.64 Å, and opposed in all of the Rh–Rh pairs at 7.95 Å and in none at 7.98 Å. The real crystal's pattern can be another.", "It isn't an altermagnet, since a translation takes one spin's atoms to the other's, which makes the two spins' bands the same at every k-point. None of the orders that were searched is one.", "The remaining notes are on the crystal's structure and ground state.", "The magnetic order is undecided, since the lowest states are too close to rank with confidence."]}}